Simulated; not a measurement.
{"formula": "LaCr(PO4)2", "space_group": "P-3", "property": "electric field gradients and quadrupole couplings", "method": {"name": "r²SCAN+U (U = 1 eV on Cr)", "program": "dft", "known_error": "In our tests on 74 crystals, none a known magnet or with a U, 83 quadrupole couplings lay typically 10% from the measured ones, but small ones can be far off, and in four salts with nearly degenerate d orbitals Fe's Mössbauer splittings were mostly 1.6 to 3 times too large."}, "notes": ["The gradients are for atoms at rest. Vzz is the tensor's principal value of largest size. A coupling is the size of eQVzz/h, for the isotope's tabulated quadrupole moment Q (Stone, IAEA, INDC(NDS)-0833, 2021). A site's number counts its element's sites in the structure's order.", "The gradients are those of the magnetic state, whose order, uneven filling of the orbitals or slight distortion can give a site a gradient or an asymmetry that the structure's symmetry forbids. Where it makes a site's atoms differ, the largest is given. An NQR line leaves out the hyperfine field of that order, which would split it.", "The remaining notes are on the crystal's structure and ground state.", "In our tests on oxides, the gap in r²SCAN with a U missed measured ones by 0.5 eV on average, and was about as often too wide as too narrow.", "r²SCAN+U can choose the wrong magnetic order, or give one to a crystal that really has none."], "caution": "The crystal's structure or ground state is in some doubt; see the notes after the results.", "values": {"sites": {"La": {"Vzz_1e21_V_per_m2": -9.23, "asymmetry": 0.0, "Vzz_axis": "along c", "isotope": "139La", "quadrupole_coupling_size_MHz": 46.0, "highest_NQR_line_MHz": 9.85}, "Cr": {"Vzz_1e21_V_per_m2": -1.38, "asymmetry": 0.0, "isotope": "53Cr", "quadrupole_coupling_size_MHz": 5.01, "highest_NQR_line_MHz": 2.51}, "P": {"Vzz_1e21_V_per_m2": -0.74, "asymmetry": 0.0}, "O1": {"Vzz_1e21_V_per_m2": 6.54, "asymmetry": 0.0, "isotope": "17O", "quadrupole_coupling_size_MHz": 4.05, "highest_NQR_line_MHz": 1.21}, "O2": {"Vzz_1e21_V_per_m2": 9.07, "asymmetry": 0.34, "isotope": "17O", "quadrupole_coupling_size_MHz": 5.62, "highest_NQR_line_MHz": 1.65}}}, "structure": {"cell": {"a": 4.886, "c": 6.914}, "sites": [["La", "1a", 0, 0, 0], ["Cr", "1b", 0, 0, 0.5], ["P", "2d", "1/3", "2/3", 0.2526], ["O", "2d", "1/3", "2/3", 0.0306], ["O", "6g", 0.0743, 0.3374, 0.3174]], "relaxed_in": "r²SCAN+U (U = 1 eV on Cr)", "starting_structure": "a calculated one from the Alexandria database"}, "ground_state": {"method": "r²SCAN+U", "program": "dft", "energy_above_hull_meV_per_atom": 21, "magnetic_order": "ferromagnetic", "kind_of_order_is_decided_in_this_method": false}, "notes_on_the_results": {"notes": ["The remaining notes are on the crystal's structure and ground state.", "The magnetic order is undecided, since the lowest states are too close to rank with confidence.", "The gap depends on the order: in r²SCAN+U and on the same k-points, another state, with opposed spins and no net moment, has a gap that is 0.13 eV wider."]}, "run_times": {"this_property": ["r²SCAN+U single point with electric field gradients (12 atoms, 288 k-points, spin-polarised): 11 s on 16 vCPUs (AMD EPYC)."]}}